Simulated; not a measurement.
{"material": "amorphous La₀.₈Al₀.₂O₁.₂₉N₀.₁₄ on GaN", "family": "amorphous insulators on GaN and silicon carbide", "design": {"channel": "GaN", "host": "La", "guest": "Al", "share": 0.2, "nitrogen": 0.1}, "what": "band alignment of amorphous La₀.₈Al₀.₂O₁.₂₉N₀.₁₄ on GaN(0001)", "method": "The line-up is the mean of 10 stacks in r²SCAN, and the insulator's edges are the median of 6 vibrating cells in dielectric-dependent PBE0. All were quenched with the learned potential PET-MAD. The channel's edges are HSE06's, with spin–orbit coupling. The code is our DFT code, but for the channel's lattice and spin–orbit shift and the permittivity, which are VASP's. The interfaces are abrupt, with no interlayer. A stack has a gap if r²SCAN gives it over 0.3 eV at its one k-point. The others are averaged in, and the barriers are unsound if they are the majority. The optical permittivity is from r²SCAN in VASP.", "check_against_measurements": {"summary": "Barriers for holes were compared with 18 photoemission values from three groups, mostly of simple oxides on GaN. A change of insulator within one group's values was 0.63 eV off, against 1.03 eV for predicting no change, but among the metal oxides alone it was hardly better than predicting no change. Barriers for electrons failed the same check (1.6 eV off, no better than no change), and oxynitrides, the interface's own dipole and the other properties are unchecked.", "properties": {"barrier for holes": {"bar": "missed, with an error in a change of 0.63 eV, where 0.5 was allowed and predicting no change gives 1.03", "least_change_taken_as_resolved": "0.65 eV"}}, "failed": {"barrier for electrons": "an error in a change of 1.63 eV, against a bar of 0.50 and 1.60 for predicting no change"}}, "known_limit": "Against 12 measured cases on GaN and SiC, ten of this method's conduction edges were within about 0.8 eV, as often high as low. MgO's was about 3 eV too low, and that of an oxide of Al and Ti 1.5 eV too high. So a change in the barrier for electrons between insulators was no better than predicting none.", "caveats": ["By our own rule, a cell is partly crystallised if its cations' strongest Bragg peak is over half a perfect crystal's. Glassy ones have 0.15 to 0.4 of it, and some lie between.", "The hybrid's gaps of these glasses can miss those of real films by about 2 eV either way. Silica's is 9.9 eV against a measured 8.9 (Afanas'ev and Stesmans, 2000), and MgO's barriers on GaN are 2.3 eV for holes and 0.1 for electrons, against a measured 1.2 and 2.8 (Supardan and colleagues, 2019)."], "against_photoemission": "This very pair wasn't compared. In the check's La₂O₃ on GaN, the barrier for holes is 0.97 eV below one group's measured value. Nitrogen moves the valence edge, and this design may miss by another amount.", "percent_of_stacks_with_a_gap": 100.0, "channel_gap_ev": 3.154, "values": {"electron_barrier_ev": 1.671, "hole_barrier_ev": -0.653, "insulator_gap_ev": 4.173, "density_g_cm3": 5.644, "optical_permittivity": 4.203}, "standard_errors_of_sampling": {"electron_barrier_ev": 0.135, "hole_barrier_ev": 0.144, "insulator_gap_ev": 0.171, "density_g_cm3": 0.04, "optical_permittivity": 0.048}, "partly_crystallised_but_counted_with_the_rest": {"stacks": "0 of 10", "cells_of_the_glass": "0 of 6"}, "definitions": "The barrier for holes is the channel's valence edge less the insulator's, and that for electrons is the insulator's conduction edge less the channel's. By our own rule, the glass's valence edge passes over one filled level for every 20 anions, which in oxides usually puts it 0.2 to 0.7 eV under the highest, and with nitrogen can put it further. Its conduction edge passes over up to as many empty levels that are spread over fewer than ten atoms.", "run_times": ["r²SCAN and HSE06 on the channel's crystal in our DFT code (4 atoms): 11 s on 16 vCPUs (Intel Xeon).", "melt, quench and vibrations of the glass with PET-MAD, 6 runs (97 atoms): 1,445 to 1,793 s each on 4 vCPUs (AMD EPYC).", "r²SCAN relaxation of the glass in our DFT code, 6 runs (97 atoms): 278 to 640 s each on 16 vCPUs (AMD EPYC, Intel Xeon).", "levels of the glass in our DFT code, once with HSE06 and twice with dielectric-dependent PBE0, 6 runs (97 atoms): 256 to 972 s each on 16 vCPUs (AMD EPYC, Intel Xeon).", "melt and quench of the insulator on the channel with PET-MAD, 10 runs (276 atoms): 503 to 1,625 s each on 16 vCPUs (AMD EPYC, Intel Xeon).", "r²SCAN relaxation of the stack in our DFT code, 10 runs (366 atoms): 636 to 1,813 s each on 16 vCPUs (Intel Xeon)."]}